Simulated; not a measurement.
{"formula": "W3Rh2Ir3", "space_group": "Immm", "property": "relaxed structure and formation energy", "method": {"name": "r²SCAN", "program": "dft", "known_error": "On alloys and other crystals with few anions or none in our tests, it missed measured formation enthalpies by 0.05 eV per atom and volumes by 1.5% on average. Its competing phases and elements may have used any of our builds. Put on one zero, their energies agreed within 0.13 meV per atom in nine of ten, but about one magnetic run in fifty ended in another state."}, "notes": ["A learned potential took the relaxation's first steps, and DFT finished it. No distortion of lower symmetry was looked for, except any that an order of spins or orbitals brings, so the crystal may be unstable against one.", "The values with spin–orbit coupling rest on a further run, with no atom moved. All the others leave it out.", "The hull is built from a list of measured and predicted phases of these elements, in the same method. Most of those were relaxed by a learned potential and then loosely by DFT, which in a few left the potential's cell as it was.", "In our tests the cohesive energies of 22 transition metals missed by 0.4 eV per atom on average, and a compound carries its elements' errors in proportion.", "The states at the Fermi level are averaged over about 0.1 eV.", "A label such as W1 counts that element's sites, in the structure's order.", "The formation energy is relative to bcc W, fcc Rh and fcc Ir.", "Our list of phases has no other structure of this formula, so none was compared."], "structure": {"cell": {"a": 3.871, "b": 3.891, "c": 15.498}, "sites": [["W", "2a", 0, 0, 0], ["W", "4j", 0.5, 0, 0.3719], ["Rh", "4i", 0, 0, 0.2519], ["Ir", "2c", 0.5, 0.5, 0], ["Ir", "4j", 0.5, 0, 0.1235]], "relaxed_in": "r²SCAN", "before_relaxation": {"source": "a calculated one from the Alexandria database", "space_group": "Immm", "cell": {"a": 3.907, "b": 3.921, "c": 15.601}, "sites": [["W", "2a", 0, 0, 0], ["W", "4j", 0.5, 0, 0.3724], ["Rh", "4i", 0, 0, 0.252], ["Ir", "2c", 0.5, 0.5, 0], ["Ir", "4j", 0.5, 0, 0.1235]]}}, "values": {"formation_energy_eV_per_atom": -0.254, "energy_above_hull_meV_per_atom": 58, "cohesive_energy_eV_per_atom": 7.27, "band_gap_eV": 0.0, "states_at_fermi_level_per_eV_per_atom": 0.55, "unenhanced_sommerfeld_coefficient_mJ_per_K2_per_mol_of_atoms": 1.3, "density_g_per_cm3": 18.98, "volume_Å3_per_atom": 14.59, "magnetic_order": "none", "formation_energy_with_spin_orbit_eV_per_atom": -0.246, "band_gap_with_spin_orbit_eV": 0.0, "states_at_fermi_level_with_spin_orbit_per_eV_per_atom": 0.57, "dimensions_of_bonding": 3, "is_polar": false, "nearest_neighbours_Å": {"W–Rh": 2.68, "W–Ir": 2.72, "Ir–Ir": 2.73}, "neighbours": {"W1": "8 Ir (4 at 2.72 and 4 at 2.74 Å) and 4 W at 2.78 Å [cuboctahedron]", "W2": "4 Rh (2 at 2.68 and 2 at 2.73 Å), 6 Ir (4 at 2.75 and 2 at 2.77 Å) and 2 W at 2.78 Å [cuboctahedron]", "Rh": "4 W (2 at 2.68 and 2 at 2.73 Å), 4 Ir (2 at 2.74 and 2 at 2.78 Å) and 4 Rh at 2.74 Å [cuboctahedron]", "Ir1": "4 Ir at 2.73 Å and 8 W (4 at 2.74 and 4 at 2.77 Å) [cuboctahedron]", "Ir2": "6 W (2 at 2.72 and 4 at 2.75 Å), 2 Ir at 2.73 Å and 4 Rh (2 at 2.74 and 2 at 2.78 Å) [cuboctahedron]"}, "lowest_mixture_of_other_formulas": [{"formula": "WIr2", "space_group": "Pnma", "share_of_atoms": 0.375, "formation_energy_eV_per_atom": -0.367, "structure_is_from": "Alexandria"}, {"formula": "WRh2", "space_group": "Pnma", "share_of_atoms": 0.375, "formation_energy_eV_per_atom": -0.264, "structure_is_from": "Alexandria"}, {"formula": "WIr", "space_group": "Pmma", "share_of_atoms": 0.25, "formation_energy_eV_per_atom": -0.301, "structure_is_from": "the Materials Project"}], "energy_above_that_mixture_meV_per_atom": 58}, "notes_on_the_results": {"notes": ["No lower state came from starting with parallel or opposed spins."]}, "run_times": {"relaxation_and_ground_state": ["The learned potential PET-MAD, first guess at the structure, which DFT may not use (8 atoms): 19 s on 4 vCPUs (AMD EPYC).", "r²SCAN single point, 10 runs (8 atoms): from 8 s (72 k-points, spin-polarised) to 20 s (320 k-points, spin-polarised, light settings) on 4 vCPUs (AMD EPYC), summing to 2.0 min.", "r²SCAN single point, 4 runs (16 atoms, spin-polarised, light settings): from 15 s (160 k-points) to 20 s (200 k-points) on 16 vCPUs (AMD EPYC), summing to 69 s.", "r²SCAN relaxation, 2 runs (8 atoms): 10 s (320 k-points, 5 steps) and 14 s (800 k-points, 4 steps) on 16 vCPUs (AMD EPYC).", "r²SCAN single point with band energies (8 atoms, 392 k-points, bands at 296 k-points): 9 s on 16 vCPUs (AMD EPYC).", "r²SCAN single point with density of states (8 atoms, 243 k-points, 1,944-point k-mesh for the density of states): 8 s on 16 vCPUs (AMD EPYC).", "r²SCAN+SOC single point with density of states (8 atoms, 243 k-points, 1,944-point k-mesh for the density of states): 34 s on 16 vCPUs (AMD EPYC).", "Together these used 48 vCPU-minutes."]}}